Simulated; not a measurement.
{"formula": "Co8RuS8", "space_group": "Fm-3m", "property": "surface energy and work function", "of": {"face": "(1 1 1)", "terminations": ["Ru, with Co at 0.71 Å beneath it as cut", "Co, with 4 S at 0.67 Å beneath it as cut"]}, "method": {"name": "r²SCAN on a slab", "program": "dft"}, "notes": ["The cut breaks 7.2 Ru–S (2.36 to 2.37 Å) and 4.8 Co–S (2.12 Å) bonds per nm², for the two new faces together.", "The slab's two sides differ, so its energy and stress are their means, and any pair of numbers is in the order of the terminations.", "The slab is bare and stoichiometric. A learned potential (PET-OMat) chose its cut and starting positions, from which r²SCAN relaxed it, with its middle held.", "The remaining notes are on the crystal's structure and ground state.", "r²SCAN puts the magnetic metals Cr, Fe and Co too low in energy beside many of their compounds, so this crystal's energy above the hull may be too high."], "caution": "Some of these results are doubtful; see the notes after them.", "structure": {"cell": {"a": 9.826}, "sites": [["Co", "32f", 0.3748, 0.3748, 0.3748], ["Ru", "4a", 0, 0, 0], ["S", "8c", 0.25, 0.25, 0.25], ["S", "24e", 0.2403, 0, 0]], "relaxed_in": "r²SCAN", "starting_structure": "a calculated one from the Materials Project", "slab": {"atoms": 68, "thickness_A": 11.3, "surface_cell": {"a": 6.95, "b": 12.02, "gamma": 90.1}}}, "values": {"mean_surface_energy_J_per_m2": null, "work_function_eV": null}, "ground_state": {"method": "r²SCAN", "program": "dft", "energy_above_hull_meV_per_atom": 17, "magnetic_order": "antiferromagnetic"}, "notes_on_the_results": {"notes": ["The slab, or the cell that it's set against, may not have kept the crystal's state of spins and orbitals. So its figures are unreliable, and none is given as a value.", "The remaining notes are on the crystal's structure and ground state.", "DFT often gives a metal weak moments that the real one lacks, so this one's may not be real.", "In its magnetic order, a distortion strains the crystal by up to 0.3%, which is averaged out in the structure that is given."], "on_the_method": {"known_error": "None applies, since it gives no value."}}, "run_times": {"this_property": ["The learned potential PET-OMat, first guess at the structure, which DFT may not use (34 atoms): 14 s on 4 vCPUs (AMD EPYC).", "The learned potential PET-OMat, screening and relaxations of candidate slabs, 4 runs: from 2.3 min (at most 96 atoms, 1 face) to 2.6 min (at most 96 atoms, 3 faces) on 16 vCPUs (AMD EPYC), summing to 9.7 min.", "r²SCAN relaxation in a fixed cell, 4 runs (68 atoms, spin-polarised, cell with vacuum): from 5.8 min (24 k-points, 9 steps) to 21 min (18 k-points, 10 steps) on 16 vCPUs (AMD EPYC), summing to 44 min.", "r²SCAN single point, 7 runs (spin-polarised): from 67 s (34 atoms, 448 k-points) to 12 min (68 atoms, 64 k-points, cell with vacuum) on 16 vCPUs, summing to 40 min.", "Together these used 25 vCPU-hours.", "These runs were for 4 cuts of its faces together."]}}